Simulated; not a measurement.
{"formula": "CsCoCrF6", "space_group": "C2/m", "property": "electric field gradients and quadrupole couplings", "method": {"name": "r²SCAN+U (U = 2.3 eV on Co and 1 eV on Cr)", "program": "dft", "known_error": "In our tests on 74 crystals, none a known magnet or with a U, 83 quadrupole couplings lay typically 10% from the measured ones, but small ones can be far off, and in four salts with nearly degenerate d orbitals Fe's Mössbauer splittings were mostly 1.6 to 3 times too large."}, "notes": ["The gradients are for atoms at rest. Vzz is the tensor's principal value of largest size. A coupling is the size of eQVzz/h, for the isotope's tabulated quadrupole moment Q (Stone, IAEA, INDC(NDS)-0833, 2021). A site's number counts its element's sites in the structure's order.", "The gradients are those of the magnetic state, whose order, uneven filling of the orbitals or slight distortion can give a site a gradient or an asymmetry that the structure's symmetry forbids. Where it makes a site's atoms differ, the largest is given. An NQR line leaves out the hyperfine field of that order, which would split it.", "The remaining notes are on the crystal's structure and ground state.", "In our tests on five chlorides and bromides, the gap in r²SCAN with a U was up to 1.5 eV too narrow. We have tested no fluoride, whose gap may be several eV too narrow.", "r²SCAN+U can choose the wrong magnetic order, or give one to a crystal that really has none.", "With a U, an order of the d orbitals can distort a crystal far more than it really does."], "caution": "The crystal's structure or ground state is in some doubt; see the notes after the results.", "structure": {"cell": {"a": 12.723, "b": 7.327, "c": 7.307, "beta": 124.87}, "sites": [["Cs", "4i", 0.3793, 0, 0.6327], ["Co", "4e", 0.25, 0.25, 0], ["Cr", "2a", 0, 0, 0], ["Cr", "2c", 0, 0, 0.5], ["F", "4i", 0.0598, 0, 0.3095], ["F", "4i", 0.3262, 0, 0.0708], ["F", "8j", 0.1223, 0.1858, 0.0756], ["F", "8j", 0.1223, 0.1859, 0.6688]], "relaxed_in": "r²SCAN+U (U = 2.3 eV on Co and 1 eV on Cr)", "starting_structure": "a calculated one from the Materials Project"}, "values": {"sites": {"Cs": {"Vzz_1e21_V_per_m2": -0.56, "asymmetry": 0.36, "isotope": "133Cs", "quadrupole_coupling_size_MHz": 0.046, "highest_NQR_line_MHz": 0.01}, "Co": {"Vzz_1e21_V_per_m2": 8.91, "asymmetry": 0.63, "Vzz_axis": "at 55° to its shortest bond (to F)", "isotope": "59Co", "quadrupole_coupling_size_MHz": 90.5, "highest_NQR_line_MHz": 18.6}, "Cr1": {"Vzz_1e21_V_per_m2": 3.51, "asymmetry": 0.18, "isotope": "53Cr", "quadrupole_coupling_size_MHz": 12.7, "highest_NQR_line_MHz": 6.4}, "Cr2": {"Vzz_1e21_V_per_m2": 3.47, "asymmetry": 0.16, "isotope": "53Cr", "quadrupole_coupling_size_MHz": 12.6, "highest_NQR_line_MHz": 6.32}, "F1": {"Vzz_1e21_V_per_m2": 10.9, "asymmetry": 0.35}, "F2": {"Vzz_1e21_V_per_m2": 6.86, "asymmetry": 0.2}, "F3": {"Vzz_1e21_V_per_m2": 9.02, "asymmetry": 0.34}, "F4": {"Vzz_1e21_V_per_m2": 9.18, "asymmetry": 0.42}}}, "ground_state": {"method": "r²SCAN+U", "program": "dft", "energy_above_hull_meV_per_atom": 0, "magnetic_order": "ferrimagnetic"}, "notes_on_the_results": {"notes": ["By Löwdin's projections, Co's d orbitals hold 7.18 electrons, and dxy + dx²−y² − (dxz + dyz)/2 − dz² is +0.34, with z along the axis of Vzz. These counts move charge from anions to cations, so they compare only between sites with like neighbours, and to about 0.03 electron. A positive imbalance makes Vzz more positive, but uneven p orbitals, which aren't counted, often outweigh it.", "The remaining notes are on the crystal's structure and ground state.", "The crystal's relaxation began in space group Imma with 18 atoms in the primitive cell, and didn't keep that symmetry.", "In rougher runs, whose k-points may differ, another magnetic order lies only 2.2 meV per Co or Cr atom above the one that is given, and has a gap in r²SCAN+U that is about 0.4 eV wider.", "The electrons with a U may settle in several states, and this is the lowest that a search found in this cell."]}, "run_times": {"this_property": ["r²SCAN+U single point with electric field gradients (18 atoms, 144 k-points, spin-polarised): 51 s on 16 vCPUs (Intel Xeon).", "r²SCAN+U single point (18 atoms, 144 k-points, spin-polarised): 61 s on 16 vCPUs (Intel Xeon).", "Together these used 30 vCPU-minutes."]}}